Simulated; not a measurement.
{"step": "Si3H8* → SiH3SiH2* + SiH3*", "covered_by": "N(CH3)2*, 6 in the cell, or 3.9 a nm²", "face": "NbSi₂(10-12)", "about": "Part of a network of reactions for the thermal atomic layer deposition of NbSi2 on itself. The slab was cut from the crystal at rev-vdW-DF2's lattice (a = 4.810, c = 6.607 Å), and is 7.6 Å thick, with its lowest 52% of atoms held and Si outermost. In rev-vdW-DF2 it had the lowest surface energy, by only 1 to 3%, of 24 endings of 6 low-index faces that aren't polar, each in its smallest cell, at chemical potentials midway between those of the film's equilibria with its two neighbouring solids. In rev-vdW-DF2's tests of this slab with Cl, CO and an adatom, a finer k-mesh than the energies' moved an energy of adsorption by up to 0.006 eV (0.5%), a wider cell (where the site was the same) by 0.01 eV (1.0%), and more held layers by 0.03 eV (2.5%), where the percentages are of those energies' mean size.", "method": "Plane-wave PAW DFT in our DFT code. rev-vdW-DF2 made the structures and vibrations, from starts that learned potentials proposed, and r²SCAN+rVV10, optB88-vdW and RPBE are single points on those structures. optB88-vdW is close kin to rev-vdW-DF2, so their agreement shows little. RPBE has no dispersion, so it binds large fragments too weakly, to the slab and to each other. A star marks what is adsorbed. Energies are electronic, with no zero-point energy unless they say so. PET-MAD ran with D3 dispersion. The slab is Nb27Si60, with its lowest 45 atoms held, in a cell of 1.53 nm² by 25 Å, with a dipole correction. Its k-mesh is 2×2 shifted for structures and 3×3 shifted for energies, which are extrapolated from a Gaussian smearing of 0.2 eV. Each energy had a search for lower electronic states. rev-vdW-DF2's also tested for a magnet, and the other methods have spin only where it found one. In a bond or a structure the slab's atoms are marked (s) and the layer's (l), and z is from the slab's highest atom under the layer alone. Atoms count as bonded within 1.22 times the sum of their covalent radii plus 0.1 Å, and hollows of different stacking aren't told apart. Wavenumbers are with the slab held still, so by the reduced mass the stretch of a bond to one of its atoms is too low, by up to about half where that atom is much the lighter. The layer is held still too, so the stretch of a heavy atom's bond to one of its light atoms can be several times too low. The layer's copies are spectators, and whatever the equation names is added to them. Every structure has that same count, which stay whole on the slab but are arranged anew, and its energy is taken against the layer alone, as its own search arranged it, which needn't be the lowest way. What is added can squeeze the spectators into the rest of a small cell, which can cost more than on a wide face at this coverage. Only a metal atom that is added, bare or in a complex, may bond to spectators, and not if one of its ligands is their like. Any other bond to one counts as another species, and so as another step. Whether such a layer would form, or last at a process's temperature, isn't tested here. Each reactant and product is at its lowest found, in a cell of its own with the whole layer. But Si3H8* was sought by landing the free molecule, so a lower form may lie behind a barrier. A path may pass through such a form, and the values still count from the given one.", "the_layer_alone_in_rev-vdW-DF2": {"copies_by_their_bonds": {"N to 1 Nb and 1 Si": 3, "N to 1 Si": 3}}, "search": "The learned potential PET-MAD began 18 scans and 40 guesses with the bonds half made, tried tops in 80 further arrangements of the spectators, and refined the lowest. DFT tried 3 of its lowest paths, and a lower one may exist. Moves between sites, of the spectators too, are taken to be faster than the step.", "known_errors": ["Against 15 barriers of small molecules on Ru, Rh, Ir and NiAl, derived from measurements (three are those of functionals that match molecular beams, one of them RPBE), the mean absolute error was 0.41 eV (46% of the mean size) in rev-vdW-DF2, 0.50 (55%) in r²SCAN+rVV10, 0.35 (39%) in optB88-vdW and 0.16 (18%) in RPBE. On average rev-vdW-DF2 put the 7 from the gas 0.56 eV (77%) too low, the 5 splittings on the surface 0.29 eV (31%) too low and the 3 recombinations 0.28 eV (22%) too high. In rev-vdW-DF2, 29 differences between them of over 0.2 eV (0.87 on average) were 58% off, and 86% had the right sign. So rev-vdW-DF2 missed our pass mark (0.2 eV and 25%, with differences under 50% off and 85% right in sign). RPBE met it. Trends between faces are barely tested. No measured case had a halogen, a precursor or a large ligand, or was on Mo or a silicide.", "That check is of clean faces. Among spectators only two values were checked, water's binding among O on Ru and CO's barrier to burning among O on Rh (with 0.44 of a layer, against the measured 0.5), and the mean absolute error was 0.18 eV (20% of the mean size) in rev-vdW-DF2, 0.33 (37%) in r²SCAN+rVV10, 0.18 (21%) in optB88-vdW and 0.27 (30%) in RPBE. These are too few for a pass.", "A lower arrangement may exist. A fragment that is no step's reactant has seldom had such a start.", "Of 161 random states and tops on covered faces, a search twice as long from another seed found one lower by over 0.1 eV for 29 (18%), by 1.12 eV at most, and only a higher one for 25. It found one for 1 of the 2 that had none.", "In 14 random cases with no spin in the narrower cells, VASP's r²SCAN+rVV10 gave the saddles' heights over their two ends within 0.008 eV of this program's on average (1.0% of their mean size), and 0.04 eV at worst."], "outcome": "On the lowest proposed path DFT couldn't converge this step's saddle, so the barrier is only an estimate, which may be too high or too low. The top is no stationary point: DFT relaxed it with its reacting coordinates held where PET-MAD's path was highest, and with springs on any other bond within the adsorbate that was about to part. ", "top_above_the_reactants_eV": {"clean": {"rev-vdW-DF2": 0.0, "r²SCAN+rVV10": 0.0, "optB88-vdW": 0.0, "RPBE": 0.0}}, "top_above_the_free_molecule_eV": {"clean": {"rev-vdW-DF2": -1.53, "r²SCAN+rVV10": -1.59, "optB88-vdW": -1.12, "RPBE": -0.15}}, "top_above_the_products_eV": {"clean": {"rev-vdW-DF2": 0.98, "r²SCAN+rVV10": 1.1, "optB88-vdW": 0.96, "RPBE": 0.94}}, "reaction_energy_eV": {"covered": {"rev-vdW-DF2": -0.97, "r²SCAN+rVV10": -1.22, "optB88-vdW": -0.58, "RPBE": 0.4, "range": "1.62 eV, 204% of their mean size (0.64 eV without RPBE)", "signs": "differ, but only by RPBE's"}, "clean": {"rev-vdW-DF2": -0.98, "r²SCAN+rVV10": -1.1, "optB88-vdW": -0.96, "RPBE": -0.93}}, "in_rev-vdW-DF2": {"apart": {"Si3H8*": "it lies clear of the slab", "SiH3SiH2*": "Si to 1 Nb and 2 Si; H to 1 Nb (×2); Si to 1 Nb and 1 Si", "SiH3*": "Si to 1 Nb and 1 Si; H to 1 Nb"}, "at_the_top": {"bonds_to_the_slab_Å": {"Si1–Si(s)": [2.5], "Si1–Nb(s)": [2.53, 2.56], "H2–Nb(s)": [1.87], "H3–Nb(s)": [1.88], "Si5–Si(s)": [2.41], "Si8–Si(s)": [2.61], "Si8–Nb(s)": [2.61, 2.81], "H9–Nb(s)": [1.84], "H11–Nb(s)": [1.94]}, "own_bonds_Å": {"Si1–H2": 1.77, "Si1–H3": 1.74, "Si1–H4": 1.49, "Si1–Si5": 2.93, "Si5–H6": 1.5, "Si5–H7": 1.51, "Si5–Si8": 2.36, "Si8–H9": 1.77, "Si8–H10": 1.5, "Si8–H11": 1.65}, "bader_charge_e": -0.96, "bader_charges_e": {"Si1": 1.2, "Si5": 1.17, "Si8": 1.26}, "work_function_eV": {"the_layer_alone": 3.46, "with_it": 3.56}, "wavenumbers_cm-1": "78 132 159 188 192 263 279 332 401 460 472 496 526 557 561 590 614 628 687 725 853 871 905 1009 1312 1366 1537 1546 1626 2073 2079 2112 2146", "to_the_nearest_spectators_Å": ["H9–H(l) 1.97", "H10–H(l) 1.98", "H3–C(l) 2.60"], "structure_Å": "Si1 0.00 0.00 0.76; H2 -0.53 1.66 0.46; H3 1.20 -1.25 0.89; H4 -0.29 0.00 2.22; Si5 1.95 1.84 1.93; H6 0.76 2.19 2.77; H7 2.81 0.97 2.81; Si8 3.46 3.41 1.01; H9 4.49 1.99 0.83; H10 4.33 3.94 2.10; H11 2.83 4.88 0.60; Nb(s) -0.33 1.38 -1.38; Nb(s) 1.09 -1.49 -0.97; Si(s) 2.09 0.90 -0.28; Nb(s) 2.94 4.87 -1.34; Nb(s) 4.39 2.03 -1.01; Si(s) 5.38 4.42 -0.44; H(l) 4.82 0.84 2.40; H(l) 4.44 5.85 2.60; C(l) 2.13 -3.00 2.58"}}, "notes": ["Si3H8* is bound differently on the clean face (Si to 2 Nb and 1 Si (×2); H to 1 Nb (×4); Si to 1 Si), so the two faces' values are of unlike states.", "The clean face's top is no saddle.", "In RPBE the reactant lies above the free molecule at this structure, so barriers and rates from that state mean little there."], "doubts": ["The barrier to getting through the layer from the gas has no estimate here, and may be what limits this step.", "Some of these results are doubtful; see the notes after them."], "notes_on_the_results": {"doubts": ["In rev-vdW-DF2 2 of 5 starts of Si3H8* didn't stay as they were. The lowest of those became SiH3SiH2SiH2* + H*, 0.05 eV above the given state, which may be short-lived.", "On PET-MAD 6 of 56 starts of Si3H8* broke up, so it may split where it reaches the slab, as most of those starts put it in a ready hole in the layer. Its state is only the lowest that stayed whole.", "In rev-vdW-DF2 2 of 5 starts of Si3H8* on the clean face didn't stay as they were. The lowest of those became SiH3SiH2* + SiH2* + H*, 0.49 eV below the given state, which may be short-lived.", "On PET-MAD 33 of 112 starts of Si3H8* on the clean face broke up, so it may split as it lands. Its state is only the lowest that stayed whole.", "SiH3SiH2*, with the layer, moves an atom of the slab by about 0.95 Å, so it doesn't simply lie on the face as that was cut.", "In rev-vdW-DF2 1 of 6 starts of SiH3SiH2* didn't stay as they were. The lowest of those became SiH2SiH2* + H*, 0.28 eV above the given state, which may be short-lived.", "In rev-vdW-DF2 1 of 6 starts of SiH3SiH2* on the clean face didn't stay as they were. The lowest of those became SiH2SiH2* + H*, 0.20 eV above the given state, which may be short-lived.", "The top, with the layer, moves an atom of the slab by about 0.8 Å, so it doesn't simply lie on the face as that was cut."]}, "run_times": ["a search for a fragment's layers with the learned potential PET-MAD (195 atoms): 8,173 s on 16 vCPUs (AMD EPYC).", "anneals by molecular dynamics, and relaxations with a learned potential, and not DFT (141 atoms): 118 s on one shared H100.", "relaxations with a learned potential, and not DFT (141 atoms): 2 s on one shared H100.", "rev-vdW-DF2 relaxation of a slab in our DFT code, 5 runs (141 atoms): 140 to 389 s each on 16 vCPUs (AMD EPYC, Intel Xeon).", "rev-vdW-DF2 single point on a slab in our DFT code, with a search for lower electronic states, 3 runs (141 to 152 atoms): 25 to 838 s each on 16 vCPUs (AMD EPYC, Intel Xeon).", "a search for a fragment's poses with the learned potential PET-MAD (98 atoms): 1,390 s on 16 vCPUs (AMD EPYC).", "a search for a step's saddles with the learned potential PET-MAD, 2 runs (98 to 152 atoms): 1,120 to 4,318 s each on 16 vCPUs (AMD EPYC, Intel Xeon).", "a search for a fragment's poses among spectators with the learned potential PET-MAD (152 atoms): 2,271 s on 16 vCPUs (Intel Xeon).", "rev-vdW-DF2 search for a saddle and its ends in our DFT code, with the learned potential PET-MAD choosing the steps (152 atoms): 3,567 s on 16 vCPUs (Intel Xeon).", "r²SCAN+rVV10 single point on a slab in our DFT code, with a search for lower electronic states, 2 runs (141 to 152 atoms): 207 to 261 s each on 16 vCPUs (AMD EPYC, Intel Xeon).", "optB88-vdW single point on a slab in our DFT code, with a search for lower electronic states, 2 runs (141 to 152 atoms): 76 to 101 s each on 16 vCPUs (AMD EPYC, Intel Xeon).", "RPBE single point on a slab in our DFT code, with a search for lower electronic states, 2 runs (141 to 152 atoms): 40 to 77 s each on 16 vCPUs (AMD EPYC).", "rev-vdW-DF2 force constants of an adsorbate by finite differences in our DFT code, 2 runs (152 atoms): 451 to 601 s each on 16 vCPUs (AMD EPYC, Intel Xeon)."]}